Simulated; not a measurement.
{"formula": "K2Rh2NpSe6", "space_group": "C2/m", "property": "Mössbauer parameters", "of": {"nucleus": "237Np"}, "method": {"name": "r²SCAN+rVV10", "program": "dft", "known_error": "In our tests its isomer shifts missed 6 measured ones by 6 mm/s on average, of a range of 92."}, "notes": ["The parameters are for atoms at rest. They are calculated with harder PAW data than usual. Velocities are for the γ ray of 59.54 keV. The coupling is eQVzz, for the ground level's tabulated quadrupole moment Q of +3886 mb (Stone, IAEA, INDC(NDS)-0833, 2021).", "The isomer shift is against NpAl₂, from the density at the nucleus by a straight line that is fitted to the measured shifts of 6 sites. So few sites, of which only one is in a metal, make the known error itself unsure. The one of Np(VI) was missed by 16 mm/s when it was left out of the fit. We haven't compared this nucleus's calculated couplings with measured ones.", "Spin–orbit coupling is left out, which can move the gradients at and beside Np. In our tests it moved some heavy elements' by next to nothing, and Bi's in Bi₂Se₃ by over half.", "The gradients are those of the magnetic state, whose order, uneven filling of the orbitals or slight distortion can give a site a gradient or an asymmetry that the structure's symmetry forbids.", "The remaining notes are on the crystal's structure and ground state.", "A partly filled 5f shell has several states in r²SCAN, and a calculation can end in one that is up to 0.1 eV per atom above the lowest, with another gap and another ranking of the magnetic orders.", "The ground state's moments on neptunium are the spins alone, without the orbital moments that spin–orbit coupling brings. The real moments on neptunium, and their order, may be quite different, or they may vanish.", "r²SCAN puts the filled 5f levels of neptunium too high and the empty ones too low, so the real gap may be much wider than r²SCAN's.", "With spin–orbit coupling a gap in r²SCAN+rVV10 is usually too narrow, so it needn't be nearer the real one than the gap without.", "r²SCAN+rVV10 can choose the wrong magnetic order, or give one to a crystal that really has none."], "caution": "The crystal's structure or ground state is in some doubt; see the notes after the results.", "structure": {"cell": {"a": 6.364, "b": 11.247, "c": 8.1, "beta": 103.65}, "sites": [["K", "4g", 0, 0.1554, 0], ["Rh", "4h", 0, 0.3338, 0.5], ["Np", "2c", 0, 0, 0.5], ["Se", "4i", 0.3152, 0, 0.3079], ["Se", "8j", 0.2395, 0.1841, 0.6888]], "relaxed_in": "r²SCAN+rVV10", "starting_structure": "a calculated one from the Alexandria database"}, "values": {"sites": {"Np": {"isomer_shift_mm_per_s": -2, "quadrupole_coupling_mm_per_s": null}}}, "ground_state": {"method": "r²SCAN+rVV10", "program": "dft", "energy_above_hull_meV_per_atom": 31, "magnetic_order": "antiferromagnetic"}, "notes_on_the_results": {"notes": ["At Np the calculation gives a quadrupole coupling eQVzz of −10.75 mm/s, from Vzz = −5.49 along c and η = 0.74, with Vzz in 10²¹ V/m².", "No quadrupole coupling is given as a value, since the f shell may be partly filled, and this calculation can't be relied on for which of its orbitals are filled.", "No hyperfine field is given, since at Np it usually comes mostly from the 5f electrons' orbital moment, which needs spin–orbit coupling.", "The remaining notes are on the crystal's structure and ground state.", "The ground state's band edges weren't searched for again with spin–orbit coupling, so its gap with that may be too wide."]}, "run_times": {"this_property": ["r²SCAN+rVV10 single point with electric field gradients (22 atoms, 72 k-points, spin-polarised, 800 eV cutoff): 5.5 min on 16 vCPUs (Intel Xeon)."]}}